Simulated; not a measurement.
{"formula": "Ba2CrTiSe6", "space_group": "P-3m1", "property": "orbital make-up of the electronic states", "method": {"name": "r²SCAN+rVV10, with Löwdin's projections of the states", "program": "our DFT code", "known_error": "In our tests on 61 crystals, our DFT code and VASP agreed within 0.05 eV on a centre and 1 point on a share nine times in ten, but another choice of orbitals often changes a share by 10 to 60% of itself, and typically moves a centre by 0.1 eV, or by 0.3 for an early metal's d and 0.7 for a metal's p."}, "notes": ["Our DFT code projects the states on free atoms' orbitals, made orthogonal by Löwdin's method, and our own script averages over energy, so counts and shares are approximate.", "A shell's centre is the mean energy of the middle 80% of its filled states, over all its element's atoms, and its marks are the means around their 10% and 90% points. Its count includes its share of the bonds, so a formally empty shell has one too.", "Energies are from the Fermi level, and states are counted down to −17 eV. A shell may have gaps between its marks, so its centre is a mean and needn't be a level. Weight in a distant band can pull a mark far out, and the centre too.", "Densities of states are of both spins, and are converged to about 5%, except beside narrow peaks and in dips. Those at the Fermi level are averaged over about 0.1 eV, so beside a steep edge they take in its tail.", "The rest of the states lies in shells that aren't named, such as most elements' outer s, or in no orbital, as between the atoms. Most metals' empty p shells aren't projected on, so their neighbours' counts and shares take in part of that weight.", "The empty d shell of Ba is projected on for the shares, and not for the counts.", "The d shell of Ba is wide enough to take in part of the neighbours' states, so its weight at the Fermi level can be too high.", "These states are calculated without spin–orbit coupling, which would split Ba 5p and Se 4p.", "The remaining notes are on the crystal's structure and ground state.", "Without a U, r²SCAN+rVV10 can turn an insulating sulfide or selenide with moments into a metal, as r²SCAN did GaV₄S₈ in our tests, though most such metals had no gap in HSE06 either.", "r²SCAN+rVV10 can give a metal moments that are too large, or that the real one lacks, and can choose the wrong order."], "caution": "The crystal's structure or ground state is in some doubt; see the notes after the results.", "values": {"filled_shells": {"Ba 5p": {"electrons_per_atom": 6.0, "centre_eV": -12.98, "lower_mark_eV": -13.6, "upper_mark_eV": -12.2}, "Cr 3d": {"electrons_per_atom": 4.8, "centre_eV": -2.06, "lower_mark_eV": -4.7, "upper_mark_eV": -0.6}, "Ti 3d": {"electrons_per_atom": 2.7, "centre_eV": -2.59, "lower_mark_eV": null, "upper_mark_eV": -0.9}, "Se 4p": {"electrons_per_atom": 4.8, "centre_eV": -2.36, "lower_mark_eV": -4.1, "upper_mark_eV": -0.4}}, "states_at_the_fermi_level_per_eV_per_atom": 0.71, "mean_states_per_eV_per_atom_in_ranges_from_the_fermi_level": {"−1.5 to 0 eV": 0.78, "−0.3 to 0 eV": 0.82, "0 to 0.3 eV": 0.33, "0 to 1.5 eV": 0.29}, "shares_at_the_fermi_level_percent": {"Se 4p": 88, "Cr 3d": 5, "Ba 5d": 3, "Ti 3d": 2, "the rest": 2}, "states_at_the_fermi_level_per_eV_per_atom_of_its_element": {"Ba 5d": 0.12, "Cr 3d": 0.36, "Ti 3d": 0.11, "Se 4p": 1.05}}, "structure": {"cell": {"a": 6.967, "c": 6.005}, "sites": [["Ba", "2d", "1/3", "2/3", 0.245], ["Cr", "1a", 0, 0, 0], ["Ti", "1b", 0, 0, 0.5], ["Se", "6i", 0.1688, 0.8312, 0.7539]], "relaxed_in": "r²SCAN+rVV10", "starting_structure": "a calculated one, made by putting other elements into a structure from the Materials Project or the Crystallography Open Database and relaxing it with the learned potential PET-OMat"}, "ground_state": {"method": "r²SCAN+rVV10", "program": "our DFT code", "energy_above_hull_meV_per_atom": 41, "magnetic_order": "antiferromagnetic"}, "notes_on_the_results": {"notes": ["Part of Ti 3d lies far down, among the s bands, which pull its lower mark down to −6.8 eV, so that isn't given as a value.", "Within 1.5 eV of the Fermi level the density of states, per eV and atom and averaged over about 0.1 eV, is highest (1.10) at +1.40 eV. Unaveraged, it is under 0.002, as in a gap or a very light band, from about +0.48 to +1.08 eV.", "The remaining notes are on the crystal's structure and ground state.", "A non-collinear magnetic order, of which none was calculated, is likely to be lower."]}, "run_times": {"this_property": ["Our DFT code, r²SCAN+rVV10 single point with density of states, 2 runs (20 atoms, 6×6×6 k-mesh, 11×11×11 k-mesh for the density of states, spin-polarised): 7.3 to 8.5 min each on 16 vCPUs (AMD EPYC).", "Of these, the runs added for the analysis of the shells (methods run: r²SCAN+rVV10) used 2.3 vCPU-hours.", "Of these, the runs added for the analysis of the Fermi level (methods run: r²SCAN+rVV10) used 2.0 vCPU-hours.", "A calculation may also rest on runs that weren't added for it."]}}